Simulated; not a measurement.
{"formula": "CaAuP", "space_group": "P6_3/mmc", "property": "surface energy and work function", "of": {"face": "(1 0 -1 2)", "termination": "AuP, with 2 Ca at 0.45 Å beneath it as cut"}, "method": {"name": "r²SCAN on a slab", "program": "dft", "known_error": "In our r²SCAN tests, work functions were 0.2 eV too low on average and up to 0.7 (37 faces of 16 crystals), and five elements' mean surface energies within 21% of measurement; compounds' are untested."}, "notes": ["Those differ slightly, which adds to the error of any difference between the runs, and can by itself fail a check.", "The surface stress is rough: in our test on one face of a metal, it went from 0.8 to 1.9 N/m with the mesh and the thickness.", "The cut breaks 13.0 Ca–Au (3.16 Å), 13.0 Ca–P (3.16 Å) and 4.3 Au–P (2.46 Å) bonds per nm², for the two new faces together.", "The slab is bare and stoichiometric. A learned potential (PET-OMat) chose its cut and starting positions, from which r²SCAN relaxed it. A reconstruction may have been missed, and no other thickness was tried.", "The values leave out spin–orbit coupling."], "values": {"surface_energy_J_per_m2": 0.79, "work_function_eV": 3.35, "tensile_surface_stress_averaged_over_directions_N_per_m": -0.1, "outer_atoms_move_out_from_slab_middle_A": {"Au": -0.16, "P": -0.14}}, "structure": {"cell": {"a": 4.263, "c": 7.927}, "sites": [["Ca", "2a", 0, 0, 0], ["Au", "2c", "1/3", "2/3", 0.25], ["P", "2d", "1/3", "2/3", 0.75]], "relaxed_in": "r²SCAN", "starting_structure": "a measured one from the Crystallography Open Database", "slab": {"atoms": 30, "thickness_A": 13.5, "surface_cell": {"a": 4.26, "b": 10.83, "gamma": 90.0}}}, "ground_state": {"method": "r²SCAN", "program": "dft", "energy_above_hull_meV_per_atom": 0, "magnetic_order": "none"}, "run_times": {"this_property": ["The learned potential PET-OMat, first guess at the structure, which DFT may not use (6 atoms): 12 s on 4 vCPUs (Intel Xeon).", "The learned potential PET-OMat, screening and relaxations of candidate slabs, 3 runs (at most 112 atoms): from 25 s (1 face) to 4.1 min (13 faces) on 16 vCPUs (Intel Xeon), summing to 5.7 min.", "r²SCAN relaxation in a fixed cell, 4 runs (cell with vacuum): from 31 s (24 atoms, 45 k-points, 5 steps) to 66 s (30 atoms, 36 k-points, 7 steps) on 16 vCPUs (AMD EPYC), summing to 3.7 min.", "r²SCAN single point, 5 runs: from 24 s (12 atoms, 936 k-points) to 64 s (48 atoms, 49 k-points, cell with vacuum) on 16 vCPUs (AMD EPYC), summing to 3.7 min.", "r²SCAN single point, 2 runs (6 atoms): 58 s (1,638 k-points) and 85 s (1,560 k-points) on 4 vCPUs (AMD EPYC).", "r²SCAN single point (24 atoms, 104 k-points, cell with vacuum): 63 s on 16 vCPUs (AMD EPYC).", "r²SCAN single point with band energies (48 atoms, 49 k-points, bands at 16 k-points, cell with vacuum): 1.7 min on 16 vCPUs (AMD EPYC).", "Together these used 4.4 vCPU-hours.", "These runs were for 4 cuts of its faces together."]}}